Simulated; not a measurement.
{"formula": "Fe5(PO4)4", "space_group": "P-1", "property": "surface energy and band edges", "of": {"face": "(0 1 -1)", "termination": "FeO, with O at 0.56 Å beneath it as cut"}, "method": {"name": "r²SCAN+U (U = 2.5 eV on Fe) on a slab", "program": "dft", "known_error": "Magnets with a gap are untested, and on ten faces of other crystals ionisation energies were on average 0.8 eV too low in r²SCAN and 0.4 eV off in HSE06, and up to 1.7 and 1.1 too low. No slab in those tests had a U."}, "notes": ["The slab was started in the crystal's magnetic order, and no other was tried at the face.", "The band edges are the crystal's own, and leave out the face's states in the gap.", "The moments are sizes, for each element's outermost atoms, however deep those lie. Each is within a sphere whose radius is about 0.4 of its atom's shortest bond, so a change in that bond at the face changes the value by that alone.", "The cut breaks 17.5 Fe–O (2.03 to 2.13 Å) bonds per nm², for the two new faces together.", "The slab is bare and stoichiometric. A learned potential (PET-OMat) chose its cut and starting positions, from which r²SCAN+U relaxed it, with its middle held. A reconstruction may have been missed.", "The remaining notes are on the crystal's structure and ground state.", "In our tests on oxides, the gap in r²SCAN with a U missed measured ones by 0.5 eV on average, and was about as often too wide as too narrow.", "r²SCAN+U can choose the wrong magnetic order, or give one to a crystal that really has none."], "caution": "Some of these results are doubtful; see the notes after them.", "structure": {"cell": {"a": 5.126, "b": 7.943, "c": 8.26, "alpha": 111.87, "beta": 91.4, "gamma": 101.01}, "sites": [["Fe", "1a", 0, 0, 0], ["Fe", "2i", 0.1069, 0.2432, 0.7712], ["Fe", "2i", 0.3506, 0.5827, 0.3339], ["P", "2i", 0.1444, 0.2029, 0.4316], ["P", "2i", 0.3615, 0.6949, 0.9791], ["O", "2i", 0.0634, 0.0194, 0.2705], ["O", "2i", 0.0877, 0.751, 0.4564], ["O", "2i", 0.2147, 0.6626, 0.1329], ["O", "2i", 0.2349, 0.8208, 0.9198], ["O", "2i", 0.2759, 0.3556, 0.3752], ["O", "2i", 0.3328, 0.502, 0.8288], ["O", "2i", 0.3363, 0.2243, 0.9588], ["O", "2i", 0.34, 0.1806, 0.5675]], "relaxed_in": "r²SCAN+U (U = 2.5 eV on Fe)", "starting_structure": "a calculated one from the Materials Project", "slab": {"atoms": 150, "thickness_A": 20.0, "surface_cell": {"a": 9.08, "b": 10.25, "gamma": 100.9}}}, "values": {"surface_energy_J_per_m2": 0.8, "ionisation_energy_eV": 6.4, "electron_affinity_eV": 5.28, "gap_at_face_eV": 0.96, "filled_surface_states_above_valence_top_eV": 0.16, "tensile_surface_stress_averaged_over_directions_N_per_m": -0.1, "outer_atoms_move_out_from_slab_middle_A": {"O": 0.13, "Fe": -0.46}, "moment_within_spheres_of_topmost_atoms_μB": {"Fe": 3.25}, "their_moment_within_spheres_in_the_crystal_μB": {"Fe": 4.01}}, "ground_state": {"method": "r²SCAN+U", "program": "dft", "energy_above_hull_meV_per_atom": 20, "magnetic_order": "antiferromagnetic"}, "notes_on_the_results": {"notes": ["Those differ slightly, which adds to the error of any difference between the runs, and can by itself fail a check.", "A calculation of the band edges in HSE06 failed.", "In the slab's middle, the orbitals that have a U started from the crystal's own filling. Near its faces they went on from a thinner slab's, which had started from that too. The free atoms were slightly shaken. Some or all of the outer Fe ions ended in another filling than the crystal's. The outer ions' other fillings weren't searched, and one may lie lower."]}, "run_times": {"this_property": ["The learned potential PET-OMat, first guess at the structure, which DFT may not use (50 atoms): 14 s on 4 vCPUs (Intel Xeon).", "The learned potential PET-OMat, screening and relaxations of candidate slabs, 8 runs: from 9 s (at most 96 atoms) to 27 min (at most 200 atoms, 13 faces) on 16 vCPUs, summing to 57 min.", "r²SCAN+U single point, with its SCF unconverged, 2 runs (150 atoms, 6 k-points, spin-polarised, cell with vacuum): 62 to 75 min each on 32 vCPUs (AMD EPYC).", "r²SCAN+U single point, out of memory (150 atoms, 6 k-points, spin-polarised, cell with vacuum): 10 s on 32 vCPUs (AMD EPYC).", "r²SCAN+U relaxation in a fixed cell, with its SCF unconverged, 2 runs (200 atoms, 2 k-points, spin-polarised, cell with vacuum): 34 to 54 min each on 32 vCPUs (AMD EPYC).", "r²SCAN+U relaxation in a fixed cell, with its SCF unconverged (100 atoms, 4 k-points, spin-polarised, cell with vacuum): 16 min on 16 vCPUs (AMD EPYC).", "r²SCAN+U relaxation in a fixed cell, out of memory (200 atoms, 2 k-points, spin-polarised, cell with vacuum): 16 s on 32 vCPUs (AMD EPYC).", "r²SCAN+U single point, 7 runs (spin-polarised): from 26 s (50 atoms, 24 k-points) to 13 min (150 atoms, 6 k-points, cell with vacuum) on 16 vCPUs (AMD EPYC), summing to 27 min.", "r²SCAN+U single point, unfinished (150 atoms, 42 k-points, spin-polarised, cell with vacuum): 43 min on 32 vCPUs (AMD EPYC).", "r²SCAN+U relaxation in a fixed cell (100 atoms, 4 k-points, spin-polarised, cell with vacuum, 7 steps): 2.1 h on 32 vCPUs (AMD EPYC).", "r²SCAN+U relaxation in a fixed cell, 3 runs (spin-polarised): from 74 s (50 atoms, 24 k-points, 7 steps) to 15 min (150 atoms, 9 k-points, cell with vacuum, 8 steps) on 16 vCPUs (AMD EPYC), summing to 21 min.", "r²SCAN+U single point with band energies, 2 runs (spin-polarised): 22 s (50 atoms, 18 k-points, bands at 1 k-point) and 10 min (150 atoms, 12 k-points, bands at 14 k-points, cell with vacuum) on 16 vCPUs (AMD EPYC).", "HSE06 single point with band energies (50 atoms, 18 k-points, bands at 4 k-points, spin-polarised): 2.9 min on 32 vCPUs (Intel Xeon).", "HSE06 single point, with its SCF unconverged, 2 runs (100 atoms, 4 k-points, spin-polarised, cell with vacuum): 28 to 36 min each on 32 vCPUs (AMD EPYC).", "Together these used 282 vCPU-hours.", "These runs were for 4 cuts of its faces together."]}}